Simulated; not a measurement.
{"formula": "NaBiMgCl6", "space_group": "P-31c", "property": "effective masses", "method": {"name": "r²SCAN+rVV10 without spin–orbit coupling or phonons, as the bare bands' conductivity masses, averaged over each edge's carriers at 300 K", "program": "The DFT code and BoltzTraP2 26.3.1"}, "notes": ["A carrier's mass is the harmonic mean over directions.", "The distance to the next band is the least at one k-point, among the states within 0.1 eV of the edge.", "Spin–orbit coupling on its heavy atoms can change the masses markedly.", "Coordinates of k are in the reciprocal axes of the conventional cell.", "The remaining notes are on the crystal's structure and ground state.", "Without spin–orbit coupling, the gap in r²SCAN+rVV10 of a compound of Pb, Bi or Po can be far wider than the real one, as it is in PbTe and Bi₂Te₃.", "With spin–orbit coupling a gap in r²SCAN+rVV10 is usually too narrow, so it needn't be nearer the real one than the gap without."], "caution": "Some of these results are doubtful; see the notes after them.", "values": {"electron_mass_mₑ": 1.5, "electron_masses_by_direction_mₑ": {"in the ab plane": 1.1, "along c": 7.6}, "electron_density_of_states_mass_mₑ": 1.9, "effective_density_of_conduction_states_at_300_K_per_cm3": 6.5e+19, "conduction_bottom_at": "Γ", "distance_to_the_next_conduction_band_eV": 0.0, "hole_mass_mₑ": 4.5, "hole_masses_by_direction_mₑ": {"in the ab plane": 3.5, "along c": 11}, "hole_density_of_states_mass_mₑ": 12, "effective_density_of_valence_states_at_300_K_per_cm3": 1.1e+21, "valence_top_at": "near k = (0.33, −0.17, 0.08)", "distance_to_the_next_valence_band_eV": 0.0}, "structure": {"cell": {"a": 6.669, "c": 11.983}, "sites": [["Na", "2b", 0, 0, 0], ["Bi", "2c", "1/3", "2/3", 0.25], ["Mg", "2d", "2/3", "1/3", 0.25], ["Cl", "12i", 0.0247, 0.3635, 0.6285]], "relaxed_in": "r²SCAN+rVV10", "starting_structure": "a calculated one from the Alexandria database"}, "ground_state": {"method": "r²SCAN+rVV10", "program": "dft", "energy_above_hull_meV_per_atom": 1, "magnetic_order": "none"}, "notes_on_the_results": {"notes": ["With spin–orbit coupling the conduction bottom is at H, so the electrons' masses may differ from these."], "on_the_method": {"known_error": "We have no test on bands as narrow as its holes', whose masses depend strongly on the functional, and whose real carriers often hop as small polarons."}}, "run_times": {"this_property": ["r²SCAN+rVV10 single point with band energies, 4 runs (18 atoms, 32 k-points): from 5 s (bands at 24 k-points) to 39 s (bands at 122 k-points) on 16 vCPUs, summing to 80 s.", "r²SCAN+rVV10 single point with band energies, 2 runs (18 atoms, 32 k-points): 19 s (bands at 1 k-point) and 26 s (bands at 12 k-points) on 4 vCPUs (Intel Xeon).", "BoltzTraP2, band interpolation and Boltzmann transport (18 atoms, 8 bands, 118 irreducible k-points): 4 s on 4 vCPUs (AMD EPYC).", "Together these used 25 vCPU-minutes."]}}